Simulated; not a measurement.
{"formula": "Mg2CdS3", "space_group": "Fdd2", "property": "point defect", "of": {"defect": "interstitial S"}, "method": {"name": "HSE06 supercell at one k-point, with the atoms held where r²SCAN left them after a search in PBEsol, and corrected for its size", "program": "VASP 6.6.1, with our DFT code for the band gap and the permittivities, and pydefect 0.10.1 for the correction"}, "notes": ["Charges from +4 to −2 were calculated, in a supercell of 72 atoms whose images lie 11.5 Å apart. There, at one mean-value k-point, away from Γ, VASP relaxed 23 defect structures with PBEsol, and then, with r²SCAN, the best at each charge that the defect held. A relaxation stops, often at its first step in the second functional, once it is predicted to gain under 4 meV more in the first or 8 meV in the second, and that gain is counted. One that runs out of steps may have up to 50 meV left. The size correction (after Kumagai and Oba) uses a static permittivity of 7.0 to 7.1 by axis.", "Only its likeliest places were calculated, so a lower one may have been missed. Only the nearest neighbours are listed, so longer bonds may be left out.", "The remaining notes are on the crystal's structure and ground state.", "The gap in r²SCAN is typically 20 to 30% too narrow, by our tests."], "caution": "Some of these results are doubtful; see the notes after them.", "structure": {"cell": {"a": 8.102, "b": 24.308, "c": 11.464}, "sites": [["Mg", "8a", 0, 0, 0], ["Mg", "8a", 0, 0, 0.4994], ["Mg", "16b", 0.0008, 0.166, 0.4989], ["Cd", "16b", 0.0007, 0.3319, 0.4992], ["S", "16b", 0.0003, 0.2464, 0.3703], ["S", "16b", 0.0077, 0.0814, 0.8751], ["S", "16b", 0.0073, 0.4171, 0.8775]], "relaxed_in": "r²SCAN", "starting_structure": "a calculated one from the Alexandria database"}, "values": {"host_band_gap_eV": 3.57, "stable_charges": [2, 0, -2], "further_charges_may_be_stable": true, "transition_levels": [{"charges": "+2/0", "above_valence_band_eV": 0.62, "below_conduction_band_eV": 2.96}, {"charges": "0/-2", "above_valence_band_eV": 3.38, "below_conduction_band_eV": 0.19}]}, "ground_state": {"method": "r²SCAN", "program": "our DFT code", "energy_above_hull_meV_per_atom": 21, "magnetic_order": "none"}, "notes_on_the_results": {"notes": ["VASP then ran HSE06 on eight of the defect's structures and on the perfect cell, with the atoms held. Those are the states that were stable in r²SCAN or might become so, and the hybrid hasn't tested any other charge. The valence-band top is the perfect cell's highest level, moved by r²SCAN's step from its k-point to the true top, and the gap of 3.6 eV is HSE06's by our DFT code.", "As the Fermi level rises through the gap, the defect's charge goes from +2 to 0, then −2. (+2/0) lies 0.62 eV above the valence-band top and 2.96 eV below the conduction-band bottom. It takes more than one electron at once, but there the charge +1 lies 0.09 eV higher, so near that a negative U isn't shown. (0/−2) lies 3.38 eV above the valence-band top and 0.19 eV below the conduction-band bottom. It takes more than one electron at once (negative U), and there the charge −1 lies 0.39 eV higher.", "Counting from the valence-band top, the study from r²SCAN's energies, in the same gap, has (+2/+1) at 0.46 eV; (+1/0) at 0.65 eV; (0/−2) at 3.32 eV.", "At a charge of −2, it has 4 Mg at 2.56 Å, 2 Cd at 2.67 Å and 4 S at 2.99 Å. At a charge of 0, it has 1 S at 2.10 Å, 1 Cd at 2.52 Å and 2 Mg at 2.56 Å, and one S atom has moved 1.0 Å away from it. At a charge of +2, it has 2 S at 2.08 to 2.11 Å, and one Cd atom has moved 0.9 Å away from it.", "That near the conduction-band bottom, and at so high a charge, (0/−2) may not lie in the gap at all, given the error of the correction for the cell's size.", "HSE06 often makes so wide a gap too narrow, by a few tenths of an eV or, in the widest, by over 2 eV, so levels may lie further from one edge or both than is given, and one just inside the true gap may be missed."], "on_the_method": {"known_error": "This sort of defect wasn't checked systematically, but donors' levels deeper than 0.1 eV were 0.3 eV from measured ones on average, and anion vacancies' 0.5 eV."}}, "run_times": {"this_property": ["Our DFT code, r²SCAN single point (24 atoms, 25 k-points): 18 s on 4 vCPUs (Intel Xeon 6975P-C).", "Our DFT code, HSE06 single point (24 atoms, 15 k-points): 1.9 min on 16 vCPUs (Intel Xeon).", "Our DFT code, r²SCAN single point with band energies (24 atoms, 32 k-points, bands at 4 k-points): 29 s on 4 vCPUs (Intel Xeon 6975P-C).", "Our DFT code, r²SCAN DFPT Γ-point phonons, permittivity and Born charges with their ground state (24 atoms, 25 k-points, further k-points of its own for the field's response): 98 s on 16 vCPUs (AMD EPYC).", "pydefect, finite-size charge corrections, 39 runs: 1 to 4 s each on 4 vCPUs, summing to 1.7 min.", "Its runs, timed or not, include those on the perfect crystal, and the semilocal search for the defect's structures."]}}